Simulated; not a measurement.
{"formula": "C14H11Cl3N4O2", "space_group": "P-1", "property": "spin–orbit splittings at the band edges", "method": {"name": "r²SCAN with spin–orbit coupling", "program": "dft", "known_error": "In our tests on 11 semiconductors with no atom heavier than tellurium, r²SCAN's split-off energies were typically 5% under the measured ones (in Carrier and Wei, arXiv:cond-mat/0403409), while its gaps are usually too narrow, and its spin splittings have had only one test against measurement (Sakano et al., arXiv:1205.3005)."}, "notes": ["The bands, and so the gap, were made self-consistent with spin–orbit coupling, with no atom moved.", "The crystal has an inversion, which with time reversal keeps every level twofold, so no band's spins are split.", "Coordinates of k are in the reciprocal axes of the conventional cell.", "The remaining notes are on the crystal's structure and ground state.", "In a crystal of molecules, the gap in r²SCAN+rVV10 was typically 35 to 45% narrower than by G₀W₀ in our tests."], "values": {"r²SCAN_gap_without_the_coupling_eV": 3.47, "r²SCAN_gap_with_the_coupling_eV": 3.47, "valence_top_at": "near k = (−0.08, 0.5, 0.33)", "conduction_bottom_at": "zone-boundary point k = (0.5, 0, 0)", "valence_spin_splitting_meV": 0, "valence_spin_splitting_coefficient_α_eV_Å": 0, "conduction_spin_splitting_meV": 0, "conduction_spin_splitting_coefficient_α_eV_Å": 0}, "structure": {"cell": {"a": 8.325, "b": 8.498, "c": 11.395, "alpha": 72.43, "beta": 70.25, "gamma": 80.63}, "sites": [["C", "2i", -0.0136, 0.463, 0.3335], ["C", "2i", -0.0107, 0.6125, 0.3579], ["C", "2i", 0.0786, 0.2592, 0.0612], ["C", "2i", 0.0965, 0.9062, 0.7798], ["C", "2i", 0.1314, 0.8786, 0.8947], ["C", "2i", 0.1293, 0.1942, 0.2794], ["C", "2i", 0.1347, 0.3652, 0.2907], ["C", "2i", 0.1448, 0.671, 0.3381], ["C", "2i", 0.1943, 0.0074, 0.661], ["C", "2i", 0.3024, 0.911, 0.023], ["C", "2i", 0.2885, 0.4317, 0.2696], ["C", "2i", 0.2962, 0.5811, 0.2927], ["C", "2i", 0.3712, 0.0411, 0.7908], ["C", "2i", 0.4479, 0.1722, 0.5625], ["H", "2i", 0.0599, 0.1175, 0.3735], ["H", "2i", 0.1298, 0.3215, 0.6034], ["H", "2i", 0.1487, 0.7865, 0.3589], ["H", "2i", 0.1859, 0.8757, 0.1018], ["H", "2i", 0.2584, 0.1367, 0.2506], ["H", "2i", 0.3498, 1.0195, 0.0281], ["H", "2i", 0.4004, 0.8092, 0.0295], ["H", "2i", 0.4183, 0.6278, 0.2742], ["H", "2i", 0.4086, 0.1782, 0.4796], ["H", "2i", 0.4423, 0.2962, 0.5739], ["H", "2i", 0.4218, 0.8828, 0.4494], ["O", "2i", 0.17, 0.0419, 0.5551], ["O", "2i", 0.4976, 0.0964, 0.7917], ["N", "2i", 0.0224, 0.7763, 0.9943], ["N", "2i", 0.0416, 0.1864, 0.1896], ["N", "2i", 0.2638, 0.9469, 0.9019], ["N", "2i", 0.3307, 0.0701, 0.6766], ["Cl", "2i", 0.2128, 0.6044, 0.6379], ["Cl", "2i", 0.2429, 0.3832, 0.9795], ["Cl", "2i", 0.4836, 0.3264, 0.2109]], "relaxed_in": "r²SCAN+rVV10", "starting_structure": "a measured one from the Crystallography Open Database"}, "ground_state": {"method": "r²SCAN+rVV10", "program": "dft", "energy_above_hull_meV_per_atom": 285, "magnetic_order": "none"}, "notes_on_the_results": {"notes": ["Without the coupling, neither edge is a threefold level that lies clear of the other bands, so no split-off energy is given.", "The remaining notes are on the crystal's structure and ground state.", "Its volume ends 6% smaller than in the measured structure from which it began. The calculation leaves out thermal and zero-point expansion."]}, "run_times": {"this_property": ["r²SCAN single point, 2 runs (68 atoms): 18 s (18 k-points) and 53 s (72 k-points) on 16 vCPUs (Intel Xeon).", "r²SCAN single point with band energies, 3 runs (68 atoms, 18 k-points): from 39 s (bands at 30 k-points) to 64 s (bands at 68 k-points) on 16 vCPUs (Intel Xeon), summing to 2.5 min.", "r²SCAN+SOC single point with band energies (68 atoms, 18 k-points, with a search for the band edges over many further k-points): 33 s on 16 vCPUs (AMD EPYC).", "Together these used 67 vCPU-minutes."]}}